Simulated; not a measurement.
{"formula": "Ta2Si", "space_group": "I4/mcm", "property": "core-level binding energy in X-ray photoemission", "of": {"line": "Si 2p3/2"}, "method": {"name": "HSE06 without the valence electrons' spin–orbit coupling, with a core electron lifted to the Fermi level on one atom in a supercell of 24 atoms, and the valence electrons relaxed (ΔSCF)", "program": "dft", "known_error": "In our tests without moments, this calculation in HSE06 missed 25 measured lines of B to Ti by 0.45 eV on average, mostly on the low side."}, "notes": ["The energies are the calculation's own, with no measured line to set their scale. In the supercell, the DFT code's search for a lower state of the electrons was off. Satellites, vibrations and surfaces are left out."], "values": {"binding_energy_from_the_fermi_level_eV": 99.05, "counted_from": "the Fermi level"}, "structure": {"cell": {"a": 6.169, "c": 5.048}, "sites": [["Ta", "8h", 0.1636, 0.6636, 0], ["Si", "4a", 0, 0, 0.25]], "relaxed_in": "r²SCAN", "starting_structure": "a calculated one from the Materials Project"}, "ground_state": {"method": "r²SCAN", "program": "dft", "energy_above_hull_meV_per_atom": 0, "magnetic_order": "none"}, "notes_on_the_results": {"notes": ["The same calculation in plain r²SCAN gives 100.72 eV. Part of that difference is the core's own, and alike in all of the element's crystals.", "The remaining notes are on the crystal's structure and ground state.", "Spin–orbit coupling takes the ground state's density of states at the Fermi level from 0.47 to 0.37 per eV per atom."]}, "run_times": {"this_property": ["HSE06 single point (6 atoms, 300 k-points): 15 min on 16 vCPUs (AMD EPYC).", "HSE06 ΔSCF core-level binding energy from a ground state and a spin-polarised core-hole run (24 atoms, 75 k-points): 7.9 min on 16 vCPUs (AMD EPYC).", "r²SCAN single point (6 atoms, 300 k-points): 4 s on 4 vCPUs (AMD EPYC).", "r²SCAN ΔSCF core-level binding energy from a ground state and a spin-polarised core-hole run (24 atoms, 75 k-points): 30 s on 16 vCPUs (AMD EPYC).", "Together these used 6.3 vCPU-hours."]}}